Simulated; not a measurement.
{"series": "HCOOH* + F* → HCOO* + HF* on Ir(211)", "what_changes": "the layer that covers the face", "about": "These values are gathered from the members' own records, and the series may have further members that aren't given here. A pair of members is compared in the methods that have both. The methods disagree on it if two put it in opposite orders, each by more than any stated margin, and it's otherwise too close to tell if one is within that margin. Signs are counted likewise. A percentage is null where the mean size is within the margin. Agreement between methods doesn't show that they're right.", "quantities": [{"quantity": "the top above the reactants, in eV", "methods_and_checks": ["Plane-wave PAW DFT. rev-vdW-DF2 made the structures and vibrations, from starts that learned potentials proposed, and r²SCAN+rVV10, optB88-vdW and RPBE are single points on those structures. optB88-vdW is close kin to rev-vdW-DF2, so their agreement shows little. RPBE has no dispersion, so it binds large fragments too weakly, to the slab and to each other. A star marks what is adsorbed. Energies are electronic, with no zero-point energy unless they say so. PET-MAD ran with D3 dispersion. A covered cell keeps its whole layer, and no barrier to getting through that is counted. Against 15 barriers of small molecules on Ru, Rh, Ir and NiAl, derived from measurements (three are those of functionals that match molecular beams, one of them RPBE), the mean absolute error was 0.41 eV (46% of the mean size) in rev-vdW-DF2, 0.50 (55%) in r²SCAN+rVV10, 0.35 (39%) in optB88-vdW and 0.16 (18%) in RPBE. On average rev-vdW-DF2 put the 7 from the gas 0.56 eV (77%) too low, the 5 splittings on the surface 0.29 eV (31%) too low and the 3 recombinations 0.28 eV (22%) too high. In rev-vdW-DF2, 29 differences between them of over 0.2 eV (0.87 on average) were 58% off, and 86% had the right sign. So rev-vdW-DF2 missed our pass mark (0.2 eV and 25%, with differences under 50% off and 85% right in sign). RPBE met it. Trends between faces are barely tested. No measured case had a halogen, a precursor or a large ligand, or was on Mo or a silicide. That check is of clean faces. Among spectators only two values were checked, water's binding among O on Ru and CO's barrier to burning among O on Rh (with 0.44 of a layer, against the measured 0.5), and the mean absolute error was 0.18 eV (20% of the mean size) in rev-vdW-DF2, 0.33 (37%) in r²SCAN+rVV10, 0.18 (21%) in optB88-vdW and 0.27 (30%) in RPBE. These are too few for a pass."], "members": [{"member": "none", "note": "The saddle's mode hardly changes the reacting O–H or H–F distance, so it's mainly another motion, such as a turn, a slide or an approach to the slab.", "rev-vdW-DF2": 0.03, "r²SCAN+rVV10": 0.02, "optB88-vdW": 0.06, "RPBE": 0.12}, {"member": "F*, 14 in the cell, or 12.8 a nm²", "note": "Its own record lists doubts. ", "rev-vdW-DF2": 1.07, "r²SCAN+rVV10": 0.33, "optB88-vdW": 1.04, "RPBE": 1.63}], "agreement": {"margin": 0.05, "all methods but RPBE": {"on_each_member's_sign": {"agree": 1, "disagree": 0, "too_close_to_tell": 1}, "on_each_pair's_order": {"agree": 1, "disagree": 0}}, "all methods": {"on_each_member's_sign": {"agree": 1, "disagree": 0, "too_close_to_tell": 1}, "on_each_pair's_order": {"agree": 1, "disagree": 0}}, "r²SCAN+rVV10 against rev-vdW-DF2": {"on_each_member's_sign": {"agree": 1, "disagree": 0, "too_close_to_tell": 1}, "on_each_pair's_order": {"agree": 1, "disagree": 0}, "mean_difference": -0.375, "mean_absolute_difference_as_percent_of_the_mean_size": 68.2, "mean_absolute_difference_in_changes_between_members_as_percent_of_their_mean_size": 70.2}, "optB88-vdW against rev-vdW-DF2": {"on_each_member's_sign": {"agree": 1, "disagree": 0, "too_close_to_tell": 1}, "on_each_pair's_order": {"agree": 1, "disagree": 0}, "mean_difference": 0.0, "mean_absolute_difference_as_percent_of_the_mean_size": 5.5, "mean_absolute_difference_in_changes_between_members_as_percent_of_their_mean_size": 5.8}, "RPBE against rev-vdW-DF2": {"on_each_member's_sign": {"agree": 1, "disagree": 0, "too_close_to_tell": 1}, "on_each_pair's_order": {"agree": 1, "disagree": 0}, "mean_difference": 0.325, "mean_absolute_difference_as_percent_of_the_mean_size": 59.1, "mean_absolute_difference_in_changes_between_members_as_percent_of_their_mean_size": 45.2}}}]}